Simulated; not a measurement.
{"formula": "LiGeVTe3", "space_group": "P2_1/m", "property": "orbital make-up of the electronic states", "method": {"name": "r²SCAN+rVV10, with Löwdin's projections of the states", "program": "our DFT code", "known_error": "In our tests on 61 crystals, our DFT code and VASP agreed within 0.05 eV on a centre and 1 point on a share nine times in ten, but another choice of orbitals often changes a share by 10 to 60% of itself, and typically moves a centre by 0.1 eV, or by 0.3 for an early metal's d and 0.7 for a metal's p."}, "notes": ["Our DFT code projects the states on free atoms' orbitals, made orthogonal by Löwdin's method, and our own script averages over energy, so counts and shares are approximate.", "A shell's centre is the mean energy of the middle 80% of its filled states, over all its element's atoms, and its marks are the means around their 10% and 90% points. Its count includes its share of the bonds, so a formally empty shell has one too.", "Energies are from the valence-band top, and states are counted down to −17 eV. A shell may have gaps between its marks, so its centre is a mean and needn't be a level. Weight in a distant band can pull a mark far out, and the centre too.", "The shares of the highest filled and the lowest empty state are means over any states that are degenerate with them. Those within 0.3 eV can differ, since a flatter band nearby can outweigh that state.", "The rest of the states lies in shells that aren't named, such as most elements' outer s, or in no orbital, as between the atoms. Most metals' empty p shells aren't projected on, so their neighbours' counts and shares take in part of that weight.", "These states are calculated without spin–orbit coupling, which would split Te 5p.", "The remaining notes are on the crystal's structure and ground state.", "r²SCAN+rVV10 can choose the wrong magnetic order, or give one to a crystal that really has none."], "caution": "The crystal's structure or ground state is in some doubt; see the notes after the results.", "values": {"filled_shells": {"Ge 4s": {"electrons_per_atom": 1.7, "centre_eV": -7.56, "lower_mark_eV": -12.1, "upper_mark_eV": -1.6}, "Ge 4p": {"electrons_per_atom": 2.3, "centre_eV": null, "lower_mark_eV": null, "upper_mark_eV": -1.0}, "V 3d": {"electrons_per_atom": 3.8, "centre_eV": -1.59, "lower_mark_eV": -3.7, "upper_mark_eV": -0.5}, "Te 5s": {"electrons_per_atom": 1.8, "centre_eV": -11.22, "lower_mark_eV": -12.3, "upper_mark_eV": -8.1}, "Te 5p": {"electrons_per_atom": 4.5, "centre_eV": -2.74, "lower_mark_eV": -4.9, "upper_mark_eV": -0.9}}, "shares_within_0.3_eV_of_the_valence_band_top_percent": {"Te 5p": 58, "V 3d": 19, "Ge 4p": 11, "Ge 4s": 9, "Te 5s": 1, "the rest": 2}, "shares_within_0.3_eV_of_the_conduction_band_bottom_percent": {"V 3d": 66, "Te 5p": 30, "Ge 4p": 1, "the rest": 2}, "shares_of_the_highest_filled_state_percent": {"Te 5p": 76, "Ge 4p": 11, "Ge 4s": 5, "V 3d": 5, "Te 5s": 1, "the rest": 2}, "shares_of_the_lowest_empty_state_percent": {"V 3d": 76, "Te 5p": 20, "Ge 4p": 1, "the rest": 2}}, "structure": {"cell": {"a": 6.827, "b": 4.037, "c": 11.194, "beta": 100.08}, "sites": [["Li", "2e", 0.0588, 0.25, 0.1726], ["Ge", "2e", 0.3856, 0.25, 0.5514], ["V", "2e", 0.5366, 0.25, 0.1293], ["Te", "2e", 0.2317, 0.25, 0.9427], ["Te", "2e", 0.6541, 0.25, 0.7577], ["Te", "2e", 0.8183, 0.25, 0.3587]], "relaxed_in": "r²SCAN+rVV10", "starting_structure": "a calculated one from the Open Quantum Materials Database"}, "ground_state": {"method": "r²SCAN+rVV10", "program": "our DFT code", "energy_above_hull_meV_per_atom": 62, "magnetic_order": "antiferromagnetic", "kind_of_order_is_decided_in_this_method": false}, "notes_on_the_results": {"notes": ["Part of Ge 4p lies far down, among the s bands, which pull its lower mark down to −10.6 eV, and can pull its centre too, which comes out at −3.79 eV, so neither is given as a value.", "The remaining notes are on the crystal's structure and ground state.", "The magnetic order is undecided, since the lowest states are too close to rank with confidence.", "The gap depends on the order: in r²SCAN+rVV10 and on the same k-points, another state, with a net moment of 2.0 μB per formula unit, has a gap that is 0.12 eV narrower.", "The ground state's band edges weren't searched for again with spin–orbit coupling, so its gap with that may be too wide.", "Calculated moments can open a gap as narrow as this crystal's in one that is really a metal, as r²SCAN's do in TaSe₂, though a real gap may also be wider."]}, "run_times": {"this_property": ["Our DFT code, r²SCAN+rVV10 single point with density of states (24 atoms, 63 k-points, 350-point k-mesh for the density of states, spin-polarised): 6.8 min on 16 vCPUs (Intel Xeon)."]}}